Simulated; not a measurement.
{"formula": "Ni6GaAl", "space_group": "P4/mmm", "property": "magnetic moments under pressure", "method": {"name": "r²SCAN, from cells of slightly less and more volume with the shape and atoms relaxed, at 0 K", "program": "dft", "known_error": "In our tests of r²SCAN on three strongly magnetic metals, the net moment's fall with pressure was within 12% of the measured one in two of them, but three times too small in YFe₂, and in 29 crystals whose d ln m/d ln V was 1 or more, another meta-GGA found no magnetic order in half, and typically differed by a factor of two in the rest."}, "notes": ["The remaining notes are on the crystal's structure and ground state.", "r²SCAN can give a metal moments that are too large, or that the real one lacks, and can choose the wrong order."], "structure": {"cell": {"a": 3.532, "c": 7.068}, "sites": [["Ni", "1a", 0, 0, 0], ["Ni", "1b", 0, 0, 0.5], ["Ni", "4i", 0, 0.5, 0.2508], ["Ga", "1c", 0.5, 0.5, 0], ["Al", "1d", 0.5, 0.5, 0.5]], "relaxed_in": "r²SCAN", "starting_structure": "a calculated one from the Materials Project"}, "values": {"log_moment_slope_with_log_volume": 1.04, "hydrostatic_bulk_modulus_GPa": 203}, "ground_state": {"method": "r²SCAN", "program": "dft", "energy_above_hull_meV_per_atom": 0, "magnetic_order": "ferromagnetic"}, "notes_on_the_results": {"notes": ["With 2% less and more volume (steps of 0.02 in ln V), and the shape and atoms relaxed, in the same magnetic order, the pressure changes by +4.24 and −3.86 GPa, which is a bulk modulus of 203 GPa. Each 1% of volume changes a by 0.33% and c by 0.33%.", "The integral of the spin density's size, which is 0.34 μB per atom, changes by −2.04% when squeezed and by +2.12% when stretched, so d ln m/d ln V is 1.04. The net moment changes by −0.025 and +0.026 μB per formula unit."]}, "run_times": {"this_property": ["r²SCAN relaxation in a fixed cell, 7 runs (8 atoms, 968 k-points, spin-polarised): from 8 s to 20 s (both of those: 1 step) on 16 vCPUs, summing to 93 s."]}}